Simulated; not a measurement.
{"formula": "MgTiO3", "space_group": "R-3", "property": "how the gap and the moments change with volume and pressure", "method": {"name": "a calculation under pressure, starting from the crystal as relaxed in optB86b-vdW", "program": "VASP 6.6.1", "run_in": "optB86b-vdW", "as_run": ["VASP calculated the response to pressure, in optB86b-vdW."], "in_general": "The crystal is held at 2% less and more volume, or 1% if its gap is narrow, with its shape and atoms relaxed, in the ground state's own method and magnetic order. The gap is that method's own, and not a hybrid's. No slope counts where the two sides differ widely, as when another band edge or spin state takes over. Our DFT code or VASP gives each cell's forces, stress, moments and levels. Our DFT code relaxes the atoms, and our own scripts do so for VASP, whose stress they correct for its cutoff. They also choose the cells and take differences."}, "values": {"gap's_slope_with_the_logarithm_of_the_volume_in_eV": -1.69, "gap's_slope_with_pressure_in_meV_per_GPa": 10.1, "least_direct_gap's_slope_with_the_logarithm_of_the_volume_in_eV": -1.79, "growth_of_the_moments_for_1%_more_volume_in_%": null, "bulk_modulus_under_hydrostatic_pressure_in_GPa": 168}, "structure": {"cell": {"a": 5.069, "c": 13.915}, "sites": [["Mg", "6c", 0, 0, 0.1451], ["Ti", "6c", 0, 0, 0.3561], ["O", "18f", 0.0175, 0.3716, 0.92]], "relaxed_in": "optB86b-vdW", "starting_structure": "a measured one from the Crystallography Open Database"}, "notes_on_the_results": {"notes": ["VASP calculated the response to pressure, in optB86b-vdW.", "Under pressure: with 2% less and more volume (steps of 0.02 in ln V), and the shape and atoms relaxed, the pressure changes by +3.50 and −3.21 GPa, which is a bulk modulus of 168 GPa. Each 1% of volume changes a by 0.28% and c by 0.45%.", "The optB86b-vdW gap changes by +34 meV when squeezed and by −33 meV when stretched, so dE/d ln V is −1.69 eV and dE/dP is 10.1 meV per GPa.", "The least direct gap changes by +37 meV when squeezed and by −35 meV when stretched, so its dE/d ln V is −1.79 eV and its dE/dP is 10.7 meV per GPa."]}, "run_times": {"this_calculation": ["The learned potential PET-OMat, finite-difference Hessian to precondition DFT's relaxation, 5 runs (10 atoms): 8 to 10 s each on 4 vCPUs (AMD EPYC), summing to 46 s.", "VASP, optB86b-vdW relaxation in a fixed cell, 5 runs (10 atoms, 432 k-points): from 1.8 min (1 step) to 2.8 min (2 steps) on 16 vCPUs (AMD EPYC), summing to 11 min.", "VASP, optB86b-vdW single point with band energies, 3 runs (10 atoms, 98 k-points): from 69 s (bands at 45 k-points) to 2.1 min (bands at 41 k-points) on 16 vCPUs, summing to 4.5 min.", "Together these used 4.3 vCPU-hours."]}}